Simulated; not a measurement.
{"formula": "ErGa", "space_group": "Cmcm", "property": "Bader charges", "method": {"name": "r²SCAN, with Bader's analysis of the density", "program": "our DFT code", "known_error": "In our tests on ten compounds of lanthanides with 4f in the core, our DFT code's charge on the lanthanide was 0.03 to 0.08 e higher than VASP's, and no other element's differed by more."}, "notes": ["A Bader charge is not an oxidation state: in a salt it's usually smaller, and in an alloy it also counts how the atoms share the space.", "Our own script averages the atoms' charges, and gives any maximum of the density on a bond between two like atoms of a non-metal or metalloid to those atoms.", "Electrons between the atoms, as in an electride, count as an atom's unless the density has a maximum there.", "The remaining notes are on the crystal's structure and ground state.", "Er is calculated as trivalent, with its 4f electrons held in the core, so their moment and levels are left out. Its PAW file is pslibrary's, regenerated with an added f projector that was set by agreement with VASP."], "caution": "The crystal's structure or ground state is in some doubt; see the notes after the results.", "values": {"mean_charges_e": {"Er": 1.47, "Ga": -1.47}, "mean_basin_volumes_Å3": {"Er": 18.4, "Ga": 27.4}}, "structure": {"cell": {"a": 4.267, "b": 10.689, "c": 4.019}, "sites": [["Er", "4c", 0, 0.139, 0.25], ["Ga", "4c", 0, 0.4243, 0.25]], "relaxed_in": "r²SCAN", "starting_structure": "a calculated one from the Materials Project"}, "ground_state": {"method": "r²SCAN", "program": "our DFT code", "energy_above_hull_meV_per_atom": 0, "magnetic_order_without_4f_moments": "ferromagnetic"}, "notes_on_the_results": {"notes": ["The remaining notes are on the crystal's structure and ground state.", "DFT often gives a metal weak moments, outside its 4f shells, that the real one lacks, so this one's may not be real."]}, "run_times": {"this_property": ["Our DFT code, r²SCAN single point with Bader charges (4 atoms, 2,304 k-points, spin-polarised): 35 s on 16 vCPUs (AMD EPYC)."]}}